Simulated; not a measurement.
{"formula": "Cs3CeAc3S8", "space_group": "R-3m", "property": "relaxed structure and formation energy", "method": {"name": "r²SCAN+rVV10", "program": "dft", "known_error": "On compounds with a large volume per atom in our tests, it missed measured formation enthalpies by 0.06 eV per atom and volumes by 1.7% on average."}, "notes": ["A learned potential took the relaxation's first steps, and DFT finished it. No distortion of lower symmetry was looked for, except any that an order of spins or orbitals brings, so the crystal may be unstable against one.", "The values with spin–orbit coupling rest on a further run, with no atom moved. All the others leave it out.", "The hull is built from a list of measured and predicted phases of these elements, in the same method. Most of those were relaxed by a learned potential and then loosely by DFT, which in a few left the potential's cell as it was.", "A label such as S1 counts that element's sites, in the structure's order.", "The formation energy is relative to bcc Cs, fcc Ce, fcc Ac and orthorhombic S₈.", "Our list of phases has no other structure of this formula, so none was compared.", "r²SCAN leaves the 4f electron of trivalent Ce at the Fermi level, which can make an insulator a metal. A partly filled 4f shell has several states in r²SCAN, and a calculation can end in one that is up to 0.1 eV per atom above the lowest.", "Actinium has no stable isotope, so this crystal is radioactive.", "The gap in r²SCAN+rVV10 is typically 20 to 30% too narrow, by our tests.", "With spin–orbit coupling a gap in r²SCAN+rVV10 is usually too narrow, so it needn't be nearer the real one than the gap without."], "caution": "Some of these results are doubtful; see the notes after them.", "values": {"formation_energy_eV_per_atom": -2.141, "energy_above_hull_meV_per_atom": 42, "cohesive_energy_eV_per_atom": 4.99, "band_gap_eV": 1.49, "gap_is_direct": true, "least_direct_gap_eV": 1.49, "density_g_per_cm3": 4.57, "volume_Å3_per_atom": 35.78, "magnetic_order": "none", "formation_energy_with_spin_orbit_eV_per_atom": -2.14, "band_gap_with_spin_orbit_eV": 1.39, "least_direct_gap_with_spin_orbit_eV": 1.39, "dimensions_of_bonding": 3, "is_polar": false, "nearest_neighbours_Å": {"Ce–S": 2.76, "Ac–S": 2.98, "Cs–S": 3.54}, "neighbours": {"Cs": "6 S (2 at 3.54 and 4 at 3.55 Å)", "Ce": "6 S at 2.76 Å [CeS₆ octahedron, angles 86 to 94°]", "Ac": "6 S (2 at 2.98 and 4 at 3.00 Å) [AcS₆ octahedron, angles 78 to 102°]", "S1": "3 Ac at 2.98 Å and 3 Cs at 3.54 Å", "S2": "1 Ce at 2.76 Å, 2 Ac at 3.00 Å and 2 Cs at 3.55 Å"}, "lowest_mixture_of_other_formulas": [{"formula": "CsAcS2", "space_group": "P6_3/mmc", "share_of_atoms": 0.571, "formation_energy_eV_per_atom": -2.192, "structure_is_by_analogy": true}, {"formula": "CeAc2S5", "space_group": "Pnma", "share_of_atoms": 0.229, "formation_energy_eV_per_atom": -2.436, "structure_is_from": "Alexandria"}, {"formula": "CsCeS2", "space_group": "P6_3/mmc", "share_of_atoms": 0.152, "formation_energy_eV_per_atom": -2.132, "structure_is_by_analogy": true}, {"formula": "Cs2S3", "space_group": "Cmc2_1", "share_of_atoms": 0.048, "formation_energy_eV_per_atom": -1.021, "structure_is_from": "the Materials Project"}], "energy_above_that_mixture_meV_per_atom": 42}, "structure": {"cell": {"a": 8.734, "c": 24.371}, "sites": [["Cs", "9d", 0.5, 0, 0.5], ["Ce", "3a", 0, 0, 0], ["Ac", "9e", 0.5, 0, 0], ["S", "6c", 0, 0, 0.2685], ["S", "18h", 0.1546, 0.8454, 0.0604]], "relaxed_in": "r²SCAN+rVV10", "before_relaxation": {"source": "a calculated one from the Alexandria database", "space_group": "R-3m", "cell": {"a": 8.801, "c": 24.586}, "sites": [["Cs", "9d", 0.5, 0, 0.5], ["Ce", "3a", 0, 0, 0], ["Ac", "9e", 0.5, 0, 0], ["S", "6c", 0, 0, 0.2695], ["S", "18h", 0.1549, 0.8451, 0.0594]]}}, "notes_on_the_results": {"notes": ["Through its 6 S, Ce shares edges with 6 Ac. Through its 6 S, Ac shares edges with 2 Ce and 4 Ac. That count leaves out Cs.", "No moments survive from a start with parallel spins.", "The band gap is direct, at the zone-boundary point k = (0, 0.5, 1). The conduction bands are as low at the zone-boundary point k = (0, 0, 1.5), to within 0.01 eV. Here k is in the reciprocal axes of the conventional cell.", "Its Ce comes out tetravalent, with no moment, which is doubtful in a compound without N, O, F or Cl: in our tests Ce was trivalent in all 30 such compounds that had a gap and a measured structure, though most of their formulas ask for that. So the real crystal, if it exists, may have moments on Ce, and then a narrower gap or none, whatever the method's usual error."]}, "run_times": {"relaxation_and_ground_state": ["The learned potential PET-MAD, first guess at the structure, which DFT may not use (15 atoms): 10 s on 4 vCPUs (AMD EPYC).", "r²SCAN+rVV10 single point, 2 runs (15 atoms): 49 s (16 k-points) and 2.9 min (25 k-points, spin-polarised) on 4 vCPUs (Intel Xeon).", "r²SCAN+rVV10 relaxation, 2 runs (15 atoms): 26 s (108 k-points, 2 steps) and 1.8 min (25 k-points, 10 steps) on 16 vCPUs (AMD EPYC).", "r²SCAN+rVV10 single point with band energies, 2 runs (15 atoms, 25 k-points): 16 s (bands at 21 k-points) and 48 s (bands at 29 k-points) on 16 vCPUs.", "r²SCAN+rVV10+SOC single point with band energies, 2 runs (15 atoms, 16 k-points): 48 s (bands at 8 k-points) and 12 min (with a search for the band edges over many further k-points) on 16 vCPUs.", "Together these used 4.6 vCPU-hours."]}}